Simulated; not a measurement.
{"formula": "Ag2ScInO4", "space_group": "P-3m1", "property": "band gap under pressure", "method": {"name": "r²SCAN, from cells of slightly less and more volume with the shape and atoms relaxed, at 0 K", "program": "dft", "known_error": "In our tests of r²SCAN on nine mostly stiff crystals without moments, the gap's dE/d ln V was on average 1.0 eV from the measured one and its dE/dP 7 meV per GPa, though a soft crystal's error per GPa can be many times that."}, "notes": ["The remaining notes are on the crystal's structure and ground state.", "r²SCAN puts Cu's and Ag's filled d levels too high, so such a compound's gap is typically 0.8 to 1.5 eV too narrow, and can close."], "structure": {"cell": {"a": 3.243, "c": 12.524}, "sites": [["Ag", "2d", "1/3", "2/3", 0.246], ["Sc", "1a", 0, 0, 0], ["In", "1b", 0, 0, 0.5], ["O", "2d", "1/3", "2/3", 0.0805], ["O", "2d", "1/3", "2/3", 0.4126]], "relaxed_in": "r²SCAN", "starting_structure": "a calculated one from the Open Quantum Materials Database"}, "values": {"gap_slope_with_pressure_meV_per_GPa": 12.7, "gap_slope_with_log_volume_eV": -1.61, "least_direct_gap_slope_with_log_volume_eV": -3.69, "hydrostatic_bulk_modulus_GPa": 127}, "ground_state": {"method": "r²SCAN", "program": "dft", "energy_above_hull_meV_per_atom": 3, "band_gap_eV": 1.26, "magnetic_order": "none"}, "notes_on_the_results": {"notes": ["With 2% less and more volume (steps of 0.02 in ln V), and the shape and atoms relaxed, the pressure changes by +2.66 and −2.44 GPa, which is a bulk modulus of 127 GPa. Each 1% of volume changes a by 0.42% and c by 0.16%.", "The r²SCAN gap changes by +32 meV when squeezed and by −33 meV when stretched, so dE/d ln V is −1.61 eV and dE/dP is 12.7 meV per GPa.", "The least direct gap changes by +74 meV when squeezed and by −74 meV when stretched, so its dE/d ln V is −3.69 eV and its dE/dP is 29.0 meV per GPa."]}, "run_times": {"this_property": ["r²SCAN relaxation in a fixed cell, 5 runs (8 atoms, 432 k-points): from 8 s (1 step) to 10 s (2 steps) on 16 vCPUs (AMD EPYC), summing to 44 s.", "r²SCAN single point with band energies, 3 runs (8 atoms, 98 k-points, bands at 51 k-points): 8 to 10 s each on 4 vCPUs (AMD EPYC), summing to 26 s.", "Together these used 13 vCPU-minutes."]}}